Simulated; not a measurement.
{"formula": "Cd4Te3S", "space_group": "Pmn2_1", "property": "dielectric response", "method": {"name": "r²SCAN perturbation theory for the field, and r²SCAN+rVV10 finite displacements for the vibrations, at 0 K", "program": "dft", "known_error": "In our tests against measurements, in r²SCAN, electronic permittivities of main-group and closed-shell compounds were typically 4% too high (65 crystals), and static ones under 20 were 4% off (85, mostly measured at room temperature)."}, "notes": ["In our tests on crystals that have gaps under 1.5 eV and no Pb or Bi, the electronic permittivity was up to 40% off.", "The indices and the reflectance, at normal incidence, hold well below the gap and above the vibrations, and the polarisability is by Clausius and Mossotti's relation. A single permittivity is a mean over directions, and the single index and the reflectance follow from the mean electronic permittivity. The principal indices are listed lowest first, and the birefringence is their spread.", "Tensors have x along a and y in the plane of a and b, and a Born tensor is that of the atom at its site's listed position, with a row for each direction of the field. An element's sites are numbered in the structure's order.", "The listed frequencies are harmonic, at Γ and transverse, with each degenerate set given once. Stability away from Γ wasn't calculated.", "The static permittivity is for a cell that keeps its shape, so it leaves out any part from a piezoelectric strain.", "The values leave out spin–orbit coupling.", "The remaining notes are on the crystal's structure and ground state.", "The gap in r²SCAN+rVV10 is typically 20 to 30% too narrow, by our tests.", "With spin–orbit coupling a gap in r²SCAN+rVV10 is usually too narrow, so it needn't be nearer the real one than the gap without."], "caution": "Some of these results are doubtful; see the notes after them.", "structure": {"cell": {"a": 8.967, "b": 7.758, "c": 7.35}, "sites": [["Cd", "2a", 0, 0.1373, 0], ["Cd", "2a", 0, 0.8262, 0.4629], ["Cd", "4b", 0.2339, 0.6756, 0.0019], ["Te", "2a", 0, 0.1593, 0.6167], ["Te", "4b", 0.248, 0.3298, 0.1184], ["S", "2a", 0, 0.8284, 0.1166]], "relaxed_in": "r²SCAN+rVV10", "starting_structure": "a calculated one from the Alexandria database"}, "values": {"static_permittivity": 10.1, "electronic_permittivity": 6.9, "ionic_permittivity": 3.19, "refractive_index": 2.63, "principal_refractive_indices": [2.616, 2.621, 2.642], "birefringence": 0.026, "reflectance_below_the_gap": 0.201, "electronic_polarisability_Å3_per_formula_unit": 40.5, "static_permittivity_tensor": [[9.88, 0, 0], [0, 9.91, 0], [0, 0, 10.5]], "electronic_permittivity_tensor": [[6.85, 0, 0], [0, 6.87, 0], [0, 0, 6.98]], "born_charges_e": [{"site": "Cd1", "mean": 2.21, "tensor": [[2.14, 0, 0], [0, 2.2, -0.01], [0, 0.04, 2.3]]}, {"site": "Cd2", "mean": 2.19, "tensor": [[2.16, 0, 0], [0, 2.18, 0.02], [0, -0.01, 2.22]]}, {"site": "Cd3", "mean": 2.2, "tensor": [[2.18, 0.01, 0.02], [0.01, 2.14, 0.01], [0.02, -0.03, 2.29]]}, {"site": "Te1", "mean": -2.04, "tensor": [[-2.07, 0, 0], [0, -1.94, -0.15], [0, 0.01, -2.09]]}, {"site": "Te2", "mean": -2.05, "tensor": [[-1.97, -0.13, 0.1], [-0.02, -2.03, -0.07], [-0.04, -0.02, -2.14]]}, {"site": "S", "mean": -2.67, "tensor": [[-2.63, 0, 0], [0, -2.64, 0], [0, 0.04, -2.75]]}], "infrared_active_frequencies_cm-1": [29, 35, 42, 44, 47, 47, 51, 52, 52, 56, 96, 104, 115, 116, 116, 131, 132, 135, 140, 140, 140, 142, 143, 145, 147, 150, 151, 152, 154, 157, 258, 260, 262, 265, 265], "permittivity_that_each_adds": [0.0, 0.0, 0.0, 0.0, 0.01, 0.0, 0.02, 0.01, 0.01, 0.03, 0.0, 0.0, 0.0, 0.0, 0.01, 0.15, 0.01, 0.21, 0.41, 0.51, 0.04, 0.23, 0.57, 0.21, 0.03, 0.03, 0.01, 0.02, 0.0, 0.0, 0.23, 0.04, 0.17, 0.06, 0.19], "other_optical_frequencies_cm-1": [27, 30, 42, 50, 96, 141, 143, 145, 151, 262], "highest_polar_longitudinal_frequency_cm-1": 279}, "ground_state": {"method": "r²SCAN+rVV10", "program": "dft", "energy_above_hull_meV_per_atom": 14, "magnetic_order": "none"}, "notes_on_the_results": {"notes": ["The least direct gap is only 1.22 eV in r²SCAN+rVV10, whose gaps are usually too narrow, so the electronic permittivity and the figures that grow with it may be too large. In our tests r²SCAN's ε∞ was 7% above measurement in GaAs, but 29% in Cu₂O, whose band edge has d states.", "Of the 3.19 that the ions add to the mean permittivity, 0.57 comes from the vibration at 143 cm⁻¹ (kinetic energy 54% Te and 46% Cd), 0.51 from that at 140 cm⁻¹ (51% Te and 49% Cd) and 0.41 from that at 140 cm⁻¹ (57% Te and 43% Cd). The lowest vibration that adds 0.1 or more is at 131 cm⁻¹ (77% Te and 21% Cd), and adds 0.15. The polar vibrations' mean frequency, weighted by what each adds and taken over inverse squares, is 153 cm⁻¹. That leaves out those under 131 cm⁻¹, which together add only 0.08.", "The lowest optical vibration's kinetic energy is 52% Cd and 48% Te, and the highest one's 89% S and 10% Cd.", "The remaining notes are on the crystal's structure and ground state.", "The ground state's band edges weren't searched for again with spin–orbit coupling, so its gap with that may be too wide."]}, "run_times": {"this_property": ["r²SCAN+rVV10 finite-difference Γ-point phonons with their ground state (16 atoms, 54 k-points): 4.6 min on 16 vCPUs (AMD EPYC).", "r²SCAN DFPT permittivity and Born charges with their ground state (16 atoms, 54 k-points, 250-point k-mesh for the density and further k-points of its own for the field's response): 5.6 min on 16 vCPUs (AMD EPYC).", "Together these used 2.7 vCPU-hours."]}}